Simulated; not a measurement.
{"formula": "Pt8Cu2Ga", "space_group": "C2/m", "property": "plasma frequency and Fermi velocity", "method": {"name": "r²SCAN", "program": "The DFT code and BoltzTraP2 26.3.1", "known_error": "In our tests on 28 metals, its plasma frequencies missed the measured ones by 13% in the median and were mostly too high, most of all in the magnets Fe and FeSn, at 1.7 and 2.6 times the measured."}, "notes": ["BoltzTraP2 interpolated the bands from 7352 irreducible k-points. The sums over the Fermi surface are at 300 K, without spin–orbit coupling. The plasma frequency is Drude's, unscreened. All electrons are taken to have one mean free path λ, which isn't calculated. Correlations that make electrons heavier are left out."], "values": {"plasma_frequency_eV": 3.27, "rms_fermi_velocity_1e5_m_per_s": 2.95, "resistivity_times_mean_free_path_1e-16_ohm_m2": 16.1, "lowest_plasma_frequency_eV": 3.13, "highest_plasma_frequency_eV": 3.51, "resistivity_times_mean_free_path_along_best_axis_1e-16_ohm_m2": 14.6, "resistivity_times_mean_free_path_along_worst_axis_1e-16_ohm_m2": 19.6}, "structure": {"cell": {"a": 13.861, "b": 3.93, "c": 6.104, "beta": 105.4}, "sites": [["Pt", "4i", 0.0949, 0, 0.4479], ["Pt", "4i", 0.1804, 0, 0.9161], ["Pt", "4i", 0.3603, 0, 0.8088], ["Pt", "4i", 0.4523, 0, 0.2731], ["Cu", "4i", 0.2735, 0, 0.3645], ["Ga", "2a", 0, 0, 0]], "relaxed_in": "r²SCAN", "starting_structure": "a calculated one from the Alexandria database"}, "ground_state": {"method": "r²SCAN", "program": "dft", "energy_above_hull_meV_per_atom": 53, "magnetic_order": "none"}, "notes_on_the_results": {"notes": ["The plasma frequency is 3.51 eV at 18° from the normal to the ab plane, 3.17 along b and 3.13 at 18° from a, with a root mean square of 3.27. On their own k-mesh, these sums have 0.68 states per eV and atom at the Fermi level.", "The resistivity times λ is 14.6 × 10⁻¹⁶ Ω m² along b, 14.9 at 25° from the normal to the ab plane and 19.6 at 4° from [10−1], with a harmonic mean of 16.1."]}, "run_times": {"this_property": ["r²SCAN single point with band energies, 18 runs (11 atoms, 336 k-points): from 11 s (bands at 384 k-points) to 51 s (bands at 919 k-points) on 16 vCPUs, summing to 8.4 min.", "BoltzTraP2, band interpolation and Boltzmann transport, 4 runs (11 atoms, 8 bands): from 4 s (128 irreducible k-points) to 37 s (2,740 irreducible k-points) on 4 vCPUs (Intel Xeon), summing to 53 s.", "BoltzTraP2, band interpolation and Boltzmann transport (11 atoms, 8 bands, 7,352 irreducible k-points): 3.2 min on 32 vCPUs (AMD EPYC).", "Together these used 4.0 vCPU-hours."]}}